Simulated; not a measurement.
{"formula": "ScAl3C3", "space_group": "P6_3/mmc", "property": "point defect", "of": {"defect": "interstitial C"}, "method": {"name": "HSE06 supercell at one k-point, with the atoms held where r²SCAN left them after a search in PBEsol, and corrected for its size", "program": "VASP 6.6.1, with our DFT code for the band gap and the permittivities, and pydefect 0.10.1 for the correction", "known_error": "This sort of defect wasn't checked systematically, but donors' levels deeper than 0.1 eV were 0.3 eV from measured ones on average, and anion vacancies' 0.5 eV."}, "notes": ["Charges from +4 to 0 were calculated, in a supercell of 126 atoms whose images lie 10.0 Å apart. There, at one mean-value k-point, away from Γ, VASP relaxed 19 defect structures with PBEsol, and then, with r²SCAN, the best at each charge that the defect held. A relaxation stops, often at its first step in the second functional, once it is predicted to gain under 4 meV more in the first or 8 meV in the second, and that gain is counted. One that runs out of steps may have up to 50 meV left. The size correction (after Kumagai and Oba) uses a static permittivity of 22 to over 200 by axis.", "Each charge's spin was chosen in PBEsol, at a k-point that splits degenerate levels, so a higher one may be the true one. Only its likeliest places were calculated, so a lower one may have been missed. Only the nearest neighbours are listed, so longer bonds may be left out.", "The remaining notes are on the crystal's structure and ground state.", "In an intermetallic compound, boride, carbide or silicide of a transition metal, the gap in r²SCAN can be too wide as well as too narrow."], "caution": "Some of these results are doubtful; see the notes after them.", "values": {"host_band_gap_eV": 0.74}, "structure": {"cell": {"a": 3.346, "c": 16.722}, "sites": [["Sc", "2a", 0, 0, 0], ["Al", "2c", "1/3", "2/3", 0.25], ["Al", "4f", "1/3", "2/3", 0.6295], ["C", "2d", "1/3", "2/3", 0.75], ["C", "4f", "1/3", "2/3", 0.0869]], "relaxed_in": "r²SCAN", "starting_structure": "a measured one from the Crystallography Open Database"}, "ground_state": {"method": "r²SCAN", "program": "our DFT code", "energy_above_hull_meV_per_atom": 0, "magnetic_order": "none"}, "notes_on_the_results": {"notes": ["VASP then ran HSE06 on five of the defect's structures and on the perfect cell, with the atoms held. Those are the states that were stable in r²SCAN or might become so, and the hybrid hasn't tested any other charge. The valence-band top is the perfect cell's highest level, moved by r²SCAN's step from its k-point to the true top, and the gap of 0.7 eV is HSE06's by our DFT code.", "The study in r²SCAN has these doubts. The closed shell at a charge of +2 came out unstable beside a stable open one, from whose structure it wasn't started. So a lower form or spin of it may have been missed, and its energy and levels aren't settled. That charge may be the lowest in mid-gap, so the energy there isn't settled. The hybrid ran only on its structures, so a level beside a charge of +2 isn't settled here either.", "As the Fermi level rises through the gap, the defect's charge seems to go from +4 to +1, then 0. (+4/+1) isn't settled, and came out 0.25 eV above the valence-band top and 0.49 eV below the conduction-band bottom. It takes more than one electron at once (negative U), and there the charge +3 lies 0.23 eV higher and +2 lies 0.43 eV higher. (+1/0) isn't settled: at a charge of 0, a further electron may well be held like the one before it, but this method can't show by how much. It isn't known whether the defect can turn negative.", "Counting from the valence-band top, the study from r²SCAN's energies, in the same gap, has (+4/+1) at 0.20 eV; (+1/0) not settled. Not all of that study's levels are settled.", "At a charge of +1, with one unpaired electron and 66% of the atoms' spin on five Sc and one C, it has 2 C at 1.41 to 1.46 Å, and one Al atom has moved 0.8 Å away from it. At a charge of +4, it has 3 C at 1.54 Å.", "That near the valence-band top, and at so high a charge, (+4/+1) may not lie in the gap at all, given the error of the correction for the cell's size.", "These further numbers aren't settled. By HSE06's own states, at +4, +3, +2, +1 and 0, (+1/0) lies 0.13 eV inside the conduction band."]}, "run_times": {"this_property": ["Our DFT code, r²SCAN single point (14 atoms, 98 k-points): 6 s on 4 vCPUs (AMD EPYC).", "Our DFT code, HSE06 single point (14 atoms, 128 k-points): 22 s on 16 vCPUs (AMD EPYC).", "Our DFT code, r²SCAN single point with band energies (14 atoms, 162 k-points, bands at 4 k-points): 6 s on 4 vCPUs (AMD EPYC).", "Our DFT code, r²SCAN DFPT Γ-point phonons, permittivity and Born charges with their ground state (14 atoms, 128 k-points, 363-point k-mesh for the density and further k-points of its own for the field's response): 25 s on 16 vCPUs (AMD EPYC).", "Our DFT code, r²SCAN DFPT Γ-point phonons with their ground state (14 atoms, 507 k-points): 32 s on 16 vCPUs (AMD EPYC).", "pydefect, finite-size charge corrections, 23 runs: 3 to 7 s each on 4 vCPUs, summing to 1.8 min.", "Its runs, timed or not, include those on the perfect crystal, and the semilocal search for the defect's structures."]}}